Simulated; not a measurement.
{"formula": "NbRu", "space_group": "P4/mmm", "property": "plasma frequency and Fermi velocity", "method": {"name": "r²SCAN", "program": "The DFT code and BoltzTraP2 26.3.1", "known_error": "In our tests on 28 metals, its plasma frequencies missed the measured ones by 13% in the median and were mostly too high, most of all in the magnets Fe and FeSn, at 1.7 and 2.6 times the measured."}, "notes": ["BoltzTraP2 interpolated the bands from 528 irreducible k-points. The sums over the Fermi surface are at 300 K, without spin–orbit coupling. The plasma frequency is Drude's, unscreened. All electrons are taken to have one mean free path λ, which isn't calculated. Correlations that make electrons heavier are left out.", "These are the figures of the magnetic order that is given, and can change much with that order."], "caution": "The crystal's structure or ground state is in some doubt; see the notes after the results.", "values": {"plasma_frequency_eV": 6.58, "rms_fermi_velocity_1e5_m_per_s": 4.78, "resistivity_times_mean_free_path_1e-16_ohm_m2": 5.9, "lowest_plasma_frequency_eV": 6.31, "highest_plasma_frequency_eV": 7.1, "resistivity_times_mean_free_path_along_best_axis_1e-16_ohm_m2": 5.33, "resistivity_times_mean_free_path_along_worst_axis_1e-16_ohm_m2": 6.24, "spin_polarisation_of_current_percent": 18}, "structure": {"cell": {"a": 3.22, "c": 3.05}, "sites": [["Nb", "1a", 0, 0, 0], ["Ru", "1d", 0.5, 0.5, 0.5]], "relaxed_in": "r²SCAN", "starting_structure": "a calculated one from the Materials Project"}, "ground_state": {"method": "r²SCAN", "program": "dft", "energy_above_hull_meV_per_atom": 94, "magnetic_order": "ferromagnetic"}, "notes_on_the_results": {"notes": ["The plasma frequency is 6.31 eV in the ab plane and 7.10 along c, with a root mean square of 6.58.", "The resistivity times λ is 6.24 × 10⁻¹⁶ Ω m² in the ab plane and 5.33 along c, with a harmonic mean of 5.90.", "The mean plasma frequency is 5.05 eV for the majority spin and 4.22 eV for the minority spin, which add in squares. In these sums the two spins have 0.77 and 0.38 states per eV and atom, with root-mean-square velocities of 4.47 and 5.35 × 10⁵ m/s. With one relaxation time, the current's spin polarisation is 18%, in favour of the majority spin.", "The remaining notes are on the crystal's structure and ground state.", "The crystal's relaxation began in space group Pm-3m with 2 atoms in the primitive cell, and didn't keep that symmetry.", "The crystal lies 94 meV per atom above another structure of this formula, one built by analogy with a form of Nb₅VRu₆, in space group Immm.", "DFT often gives a metal weak moments that the real one lacks, so this one's may not be real.", "The ground state leaves out spin–orbit coupling, which is strong on Ru, and can change or remove the moments, and with them the order and any gap."]}, "run_times": {"this_property": ["r²SCAN single point with band energies, 3 runs (2 atoms, 6,656 k-points, spin-polarised): from 16 s (bands at 320 k-points) to 35 s (bands at 528 k-points) on 4 vCPUs (AMD EPYC), summing to 81 s.", "BoltzTraP2, band interpolation and Boltzmann transport, 2 runs (2 atoms, 9 bands): 20 s (216 irreducible k-points) and 20 s (528 irreducible k-points) on 4 vCPUs (AMD EPYC).", "Together these used 8.1 vCPU-minutes."]}}